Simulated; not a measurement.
{"formula": "MgNiSn", "space_group": "P4/nmm", "property": "plasma frequency and Fermi velocity", "method": {"name": "r²SCAN", "program": "The DFT code and BoltzTraP2 26.3.1", "known_error": "In our tests on 28 metals, its plasma frequencies missed the measured ones by 13% in the median and were mostly too high, most of all in the magnets Fe and FeSn, at 1.7 and 2.6 times the measured."}, "notes": ["BoltzTraP2 interpolated the bands from 180 irreducible k-points. The sums over the Fermi surface are at 300 K, without spin–orbit coupling. The plasma frequency is Drude's, unscreened. All electrons are taken to have one mean free path λ, which isn't calculated. Correlations that make electrons heavier are left out."], "caution": "The crystal's structure or ground state is in some doubt; see the notes after the results.", "structure": {"origin_choice": 2, "cell": {"a": 4.229, "c": 6.188}, "sites": [["Mg", "2c", 0.25, 0.25, 0.2794], ["Ni", "2a", 0.75, 0.25, 0], ["Sn", "2c", 0.25, 0.25, 0.7564]], "relaxed_in": "r²SCAN", "starting_structure": "a calculated one from the Alexandria database"}, "values": {"plasma_frequency_eV": 5.62, "rms_fermi_velocity_1e5_m_per_s": 6.32, "resistivity_times_mean_free_path_1e-16_ohm_m2": 10.2, "lowest_plasma_frequency_eV": 5.12, "highest_plasma_frequency_eV": 5.86, "resistivity_times_mean_free_path_along_best_axis_1e-16_ohm_m2": 9.27, "resistivity_times_mean_free_path_along_worst_axis_1e-16_ohm_m2": 12.6}, "ground_state": {"method": "r²SCAN", "program": "dft", "energy_above_hull_meV_per_atom": 49, "magnetic_order": "none"}, "notes_on_the_results": {"notes": ["The plasma frequency is 5.86 eV in the ab plane and 5.12 along c, with a root mean square of 5.62. On their own k-mesh, these sums have 0.56 states per eV and atom at the Fermi level.", "The resistivity times λ is 9.27 × 10⁻¹⁶ Ω m² in the ab plane and 12.6 along c, with a harmonic mean of 10.2.", "The remaining notes are on the crystal's structure and ground state.", "The crystal lies 49 meV per atom above another structure of this formula, one from Alexandria in space group Pnma."]}, "run_times": {"this_property": ["r²SCAN single point with band energies, 3 runs (6 atoms, 392 k-points): from 9 s (bands at 180 k-points) to 23 s (bands at 320 k-points) on 4 vCPUs (Intel Xeon), summing to 46 s.", "BoltzTraP2, band interpolation and Boltzmann transport, 2 runs (6 atoms, 4 bands): 11 s (75 irreducible k-points) and 12 s (180 irreducible k-points) on 4 vCPUs (Intel Xeon).", "Together these used 4.6 vCPU-minutes."]}}